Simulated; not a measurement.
{"formula": "SbTeSe", "space_group": "C2/m", "property": "optical response and colour of a metal", "method": {"name": "r²SCAN+rVV10", "program": "dft", "known_error": "In our tests on 21 metals, its reflectance near 633 nm missed the measured one by 4 percentage points in the median, but by 19 to 28 in copper, TiN and AuAl₂, and in an earlier test by 38 in VN."}, "notes": ["The spectrum is that of independent particles, without local fields or spin–orbit coupling. The free electrons' damping isn't calculated, but taken as 0.1 eV. The transitions between bands are smeared by 0.1 eV, and their lifetimes, which would smooth peaks and dips, are left out.", "A reflectance is a flat surface's at normal incidence, and the colour is that of its mirror reflection in daylight. They and ε are means over polarisations. The film is free-standing and has that mean ε, and the sunlight is AM1.5G. The sphere is far smaller than the wavelength, and a value for a range is a mean over photon energy.", "Local fields would change ε most for light polarised perpendicular to its layers."], "caution": "Some of these results are doubtful; see the notes after them.", "values": {"unscreened_plasma_energy_of_free_electrons_eV": null, "polarisation_of_plasmon_and_onset": "none, as they are those of the mean ε", "lowest_plasmon_eV": null, "interband_onset_eV": 0.34, "reflectance_percent": {"450 nm": 58, "550 nm": 54, "633 nm": 49, "650 nm": 47}, "permittivity_at_633_nm": {"ε1": 27, "ε2": 12}, "interband_ε2": {"0.5 eV": 6.0, "0.75 eV": 12, "1 eV": 10, "1.25 eV": 13, "1.5 eV": 15, "2 eV": 14, "3 eV": 26, "5 eV": 4.6}, "colour_CIELAB": {"L*": 78, "a*": -2, "b*": -4, "C*": 5}, "sunlight_absorbed_by_an_opaque_piece_percent": 50, "daylight_through_a_10_nm_film_percent": 14, "width_of_hyperbolic_range_eV": 0.0, "absorption_of_a_small_sphere_in_water_um2_per_um3": {"400 to 700 nm": 6.9, "700 to 1350 nm": 2.3}, "mean_interband_ε2_from_800_to_2500_nm": 12}, "structure": {"cell": {"a": 14.282, "b": 4.186, "c": 6.737, "beta": 114.72}, "sites": [["Sb", "4i", 0.2295, 0, 0.2387], ["Te", "4i", 0.4181, 0, 0.0624], ["Se", "4i", 0.1349, 0, 0.4889]], "relaxed_in": "r²SCAN+rVV10", "starting_structure": "a calculated one from the Alexandria database"}, "ground_state": {"method": "r²SCAN+rVV10", "program": "dft", "energy_above_hull_meV_per_atom": 48, "magnetic_order": "none"}, "notes_on_the_results": {"notes": ["In this method it is a semimetal, whose few free carriers depend on how the Fermi level is smeared. Their plasma energy comes out under 0.1 eV, which is too rough to count as a value, and the plasmon gets none either.", "Up to 8 eV, the mean ε₂ of the transitions between bands has local peaks of 15 at 1.4 eV and 32 at 2.4 eV. It first reaches 1 at 0.34 eV.", "At 633 nm, by axis, ε is 10 + 14i at 25° from a, 30 + 10i at 50° from c and 40 + 13i along b. Depending on the polarisation, the reflectance runs from 42 to 54%, a contrast of 12 points.", "The absorption of a small sphere of it in water has no strong, clear peak between 0.5 and 5 eV, but rises to 104 μm² per μm³ by 5 eV. The sphere's plasmon needs ε₁ near −3.5 and a small ε₂.", "From 2.45 eV to 3.69 eV, ε₁ is negative for one polarisation and positive for another, and that is the widest of several such stretches. But to count as hyperbolic it has to be larger in size than ε₂ in both, and no such range is 0.05 eV wide. Within that stretch it comes nearest at 2.92 eV, where ε is −9.7 + 23i along b and 8.5 + 20i at 25° from c.", "The remaining notes are on the crystal's structure and ground state.", "The ground state's bands, in r²SCAN+rVV10, touch or overlap only slightly, and that functional can close a real gap."]}, "run_times": {"this_property": ["r²SCAN+rVV10 single point with independent-particle optics (6 atoms, 192 k-points, 50 empty bands): 8.5 min on 4 vCPUs (AMD EPYC)."]}}